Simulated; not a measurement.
{"molecule": "ZrCl3(StBu)", "what": "How (tert-butanethiolato)trichlorozirconium ionises, takes up an electron and breaks into ions, in the gas", "formula": "C4H9Cl3SZr", "ligands": {"StBu": "tert-butanethiolato"}, "about": "Each species is calculated as one molecule in vacuum, in its lowest form found. Molecules are chosen to fill series, and some have never been made.", "series": ["The ions of MCl3(StBu), in the gas", "The ions of ZrCl3X, in the gas", "Ions by the loss of Cl from MCl3(StBu), in the gas", "Ions by the loss of Cl from ZrCl3X, in the gas", "Ions by the loss of StBu from MCl3(StBu), in the gas", "Ions by the loss of X from ZrCl3X, in the gas"], "method": {"program": "PySCF 2.15.1, with density fitting. Our own code converges most of its orbitals, by direct minimisation, moves the atoms, and does some of its sums in a faster order.", "structures": "Relaxed in ωB97X-D3(BJ) and def2-TZVP (def2-SVP on C and H past 12 atoms), with core potentials beyond Kr, and with diffuse s and p functions for an anion. Differences of its forces gave the harmonic vibrations. Hirshfeld's charges and spins rest on spherical, spin-restricted Hartree–Fock atoms in their ground configurations, with fractional fillings.", "search": "A neutral's shapes, conformers and spins were searched with the learned potential OrbMol-v2, and then with DFT. Each ion was relaxed in its likely spins, first in def2-SVP, from the neutral's structure, from forms that the potential proposed and, with up to 8 atoms, from stretched and bent ones. It's the lowest form that any start reached, even if its bonds changed. Other isomers weren't searched for, and may lie lower. For ZrCl2(StBu), a low form with other bonds that the search had passed over was then tried in ωB97M-V. Whatever its spin, such a further form is given only if, with the shared terms, it's over 0.05 eV below the first in ωB97M-V, and below it in another functional too.", "energies": "Differences of single points on those structures, with all electrons and scalar relativity (X2C), in x2c-TZVPPall with diffuse s, p and d functions (on H, x2c-TZVPall with a diffuse s). Each electronic state is the lowest found in ωB97X-D3(BJ), and the other methods start from it. Open shells are unrestricted, and so is a singlet where that was found to lower it. The main method is ωB97M-V, whose VV10 term is added after convergence, and B2GP-PLYP is a double hybrid. Each species has the spin that is lowest in ωB97M-V, unless all three other functionals put another lower. PBE0, and r²SCAN more so, tend to spread a hole or an extra electron too widely, which makes such ions too stable. An anion counts only if it holds its electron, in ωB97M-V and at its own structure, since the energy of one that doesn't depends on the basis.", "shared_terms": "Every method's value includes the same spin–orbit shift, from two-component X2C with Boettger's screening, in a split-valence basis, with 30% exact and 70% non-collinear Slater exchange, whose spin part is scaled where a transition metal's spin would otherwise change. In tests that scaling itself lowered a state by up to 0.14 eV (2% of an ionisation energy), and which states had it isn't recorded. The shift can also miss much of a degenerate level's lowering, which matters most in small radicals of heavy metals. Adiabatic values and thresholds are for 0 K, with the same unscaled zero-point energies. Vertical ones have none. An affinity is positive where the anion lies below the neutral.", "neutrals_whose_search_was_refined_in_PBE0-D3(BJ)_in_dft": ["ZrCl3(StBu)", "ZrCl3", "StBu"]}, "checks_against_measurements": ["On 24 measured vertical ionisation energies of transition metals' compounds (d⁰ and d¹⁰ halides and oxides, metallocenes and two carbonyls), ωB97M-V is off by a mean of 0.22 eV (2.3%), which passes the limit of 5% that was set beforehand, as do its trends. It had no case like this one, so this counts as unchecked.", "On 23 measured adiabatic ionisation energies of transition metals' compounds (small oxides, carbonyls, Cp compounds and three monofluorides), ωB97M-V is off by a mean of 0.22 eV (2.9%), which passes the limit of 5% that was set beforehand, as do its trends. It had no case like this one, so this counts as unchecked.", "On 36 measured adiabatic electron affinities of transition metals' compounds (mostly oxides and carbonyls, with only two halides), ωB97M-V is off by a mean of 0.20 eV (9.8%), which passes the limit of 12% that was set beforehand, as do its trends. It had no case like this one, so this counts as unchecked.", "On 14 measured vertical detachment energies (two thirds of them of metal halides' closed-shell anions), ωB97M-V is off by a mean of 0.13 eV (2.7%), but that is too few to judge. It gave no value for 1 more. Its mean signed error is -2.0%, and its largest is 0.22 eV. Its differences between related molecules are 17% off, and 5 of the 5 that are clearly not zero have the right sign. The other methods' mean errors are PBE0-D3(BJ) 11.1% on 14, r²SCAN-D4 15.0% on 14, B2GP-PLYP-D3(BJ) 5.4% on 14, CCSD(T) 1.2% on 14.", "On 16 measured thresholds of dissociative ionisation (of halomethanes, three hydrides and three carbonyls), ωB97M-V is off by a mean of 0.25 eV (2.1%), which passes the limit of 3% that was set beforehand, as do its trends. It had no case like this one, so this counts as unchecked.", "Vertical affinities and the other thresholds have no check of their own."], "check_of_the_search": "120 of these molecules, of up to 25 atoms, were drawn at random and calculated again from other starts, with twice the search. Of 63 main-group ones, 59 kept their ionisation energies and adiabatic affinity within 0.05 eV (about 0.5% of an ionisation energy), and in 1 a value changed by over 0.2 eV or only one search found the ion. Of 57 with a transition metal, 54 kept their ionisation energies and adiabatic affinity within 0.05 eV (about 0.5% of an ionisation energy), and in none a value changed by over 0.2 eV or only one search found the ion.", "check_in_a_second_code": "Psi4 1.11 repeated ωB97M-V's single points for 56 small molecules drawn at random, from its own first guess and with no search for the electronic state. Of 99 adiabatic ionisation energies and affinities, 88 agree within 0.02 eV (about 0.2% of an ionisation energy, or 1% of an affinity), and 9 differ by over 0.1 eV. In 8 of those Psi4's total energies are the higher, as they would be if it stopped in a higher state. The median difference is 0.3 meV. ", "doubts": ["Some of these results are doubtful; see the notes after them."], "ionisation": {"vertical_ionisation_energy": {"eV": {"ωB97M-V": 9.36, "PBE0-D3(BJ)": 9.2, "r²SCAN-D4": 9.13, "B2GP-PLYP-D3(BJ)": 9.34}, "agreement": "They agree on its sign, and span 0.23 eV (2% of ωB97M-V's).", "of_which_eV": {"spin–orbit": 0.0}}, "adiabatic_ionisation_energy": {"eV": {"ωB97M-V": 8.9, "PBE0-D3(BJ)": 8.78, "r²SCAN-D4": 8.76, "B2GP-PLYP-D3(BJ)": 8.9}, "agreement": "They agree on its sign, and span 0.14 eV (2% of ωB97M-V's).", "of_which_eV": {"zero-point": -0.03, "spin–orbit": 0.0}}, "the_ion's_relaxation_from_the_neutral's_structure_in_ωB97M-V_eV": -0.43, "the_orbital_that_is_emptied_in_ωB97M-V": {"percent_on": {"S 3p": 78, "Zr 4d": 8, "Cl 3p": 6}, "rms_radius_Å": 1.7, "without_that_electron_it_is_a": "doublet"}}, "attachment": {"vertical_electron_affinity": {"eV": {"ωB97M-V": 1.25, "PBE0-D3(BJ)": 1.21, "r²SCAN-D4": 1.12, "B2GP-PLYP-D3(BJ)": 1.07}, "agreement": "They agree on its sign, and span 0.18 eV (14% of ωB97M-V's).", "of_which_eV": {"spin–orbit": 0.0}}, "adiabatic_electron_affinity": {"eV": {"ωB97M-V": 1.66, "PBE0-D3(BJ)": 1.56, "r²SCAN-D4": 1.51, "B2GP-PLYP-D3(BJ)": 1.46}, "agreement": "They agree on its sign, and span 0.20 eV (12% of ωB97M-V's).", "of_which_eV": {"zero-point": 0.04, "spin–orbit": 0.0}}, "anion's_vertical_detachment_energy": {"eV": {"ωB97M-V": 1.94, "PBE0-D3(BJ)": 1.86, "r²SCAN-D4": 1.75, "B2GP-PLYP-D3(BJ)": 1.73}, "agreement": "They agree on its sign, and span 0.21 eV (11% of ωB97M-V's).", "of_which_eV": {"spin–orbit": 0.0}}, "the_ion's_relaxation_from_the_neutral's_structure_in_ωB97M-V_eV": -0.37, "the_extra_electron's_orbital_in_the_relaxed_anion_in_ωB97M-V": {"percent_on": {"Zr 4d": 73, "Cl 3p": 11, "beyond the free atoms' filled and partly filled shells": 10}, "rms_radius_Å": 1.7, "without_that_electron_it_is_a": "singlet"}}, "breaking": {"a_threshold_is": "The least energy that an electron has to bring, for two parts at rest in their lowest forms. An ion can appear later than that, since no barrier or rate of breaking is calculated, and attachment happens only at the molecule's resonances, which aren't calculated either. A negative threshold means that the step gives out energy. To break a bond into neutrals or an ion pair, an electron usually has to excite the molecule first, which can take several eV more than the energy given. Only the breaks that are listed were calculated, and another, such as one within a ligand or the loss of H2 or HX, may need less.", "breaks": [{"parts": [{"species": "ZrCl2(StBu)", "name": "(tert-butanethiolato)dichlorozirconium", "spins": {"ZrCl2(StBu)": "doublet", "ZrCl2(StBu)⁺": "singlet", "ZrCl2(StBu)⁻": "triplet"}, "in_ωB97M-V_eV": {"adiabatic ionisation energy": 6.63, "adiabatic electron affinity, to ZrCl2(StBu)⁻ (rearranged)": 1.38}, "notes": ["ZrCl2(StBu) has 1 further Zr–C contact at a bonding distance (2.64 Å) and 2 further Zr–H contacts at a bonding distance (2.36, 2.37 Å).", "ZrCl2(StBu)⁻ has 1 stretched or broken Zr–C bond (3.82 Å) and 2 stretched or broken Zr–H bonds (3.22, 4.14 Å)."]}, {"species": "Cl", "name": "chlorine atom", "spins": {"Cl": "doublet", "Cl⁺": "triplet", "Cl⁻": "singlet"}, "in_ωB97M-V_eV": {"adiabatic ionisation energy": 12.99, "adiabatic electron affinity": 3.59}}], "thresholds": [{"bond dissociation energy at 0 K": "ZrCl3(StBu) → ZrCl2(StBu) + Cl", "eV": {"ωB97M-V": 4.96, "PBE0-D3(BJ)": 4.97, "r²SCAN-D4": 5.08, "B2GP-PLYP-D3(BJ)": 5.1}, "agreement": "They agree on its sign, and span 0.14 eV (3% of ωB97M-V's).", "of_which_eV": {"zero-point": -0.05, "spin–orbit": -0.04}}, {"dissociative ionisation": "e⁻ + ZrCl3(StBu) → ZrCl2(StBu)⁺ + Cl + 2 e⁻", "eV": {"ωB97M-V": 11.58, "PBE0-D3(BJ)": 11.49, "r²SCAN-D4": 11.56, "B2GP-PLYP-D3(BJ)": 11.56}, "agreement": "They agree on its sign, and span 0.09 eV (1% of ωB97M-V's).", "of_which_eV": {"zero-point": -0.04, "spin–orbit": -0.04}, "dissociation_energy_of_ZrCl3(StBu)⁺_into_these_in_ωB97M-V_eV": 2.68}, {"dissociative ionisation": "e⁻ + ZrCl3(StBu) → ZrCl2(StBu) + Cl⁺ + 2 e⁻", "eV": {"ωB97M-V": 17.94, "PBE0-D3(BJ)": 17.94, "r²SCAN-D4": 18.11, "B2GP-PLYP-D3(BJ)": 17.99}, "agreement": "They agree on its sign, and span 0.17 eV (1% of ωB97M-V's).", "of_which_eV": {"zero-point": -0.05, "spin–orbit": -0.01}, "dissociation_energy_of_ZrCl3(StBu)⁺_into_these_in_ωB97M-V_eV": 9.04}, {"dissociative attachment": "e⁻ + ZrCl3(StBu) → ZrCl2(StBu)⁻ (rearranged) + Cl", "eV": {"ωB97M-V": 3.57, "PBE0-D3(BJ)": 3.55, "r²SCAN-D4": 3.61, "B2GP-PLYP-D3(BJ)": 3.77}, "agreement": "They agree on its sign, and span 0.22 eV (6% of ωB97M-V's).", "of_which_eV": {"zero-point": -0.09, "spin–orbit": -0.04}, "dissociation_energy_of_ZrCl3(StBu)⁻_into_these_in_ωB97M-V_eV": 5.23}, {"dissociative attachment": "e⁻ + ZrCl3(StBu) → ZrCl2(StBu) + Cl⁻", "eV": {"ωB97M-V": 1.37, "PBE0-D3(BJ)": 1.45, "r²SCAN-D4": 1.51, "B2GP-PLYP-D3(BJ)": 1.59}, "agreement": "They agree on its sign, and span 0.22 eV (16% of ωB97M-V's).", "of_which_eV": {"zero-point": -0.05, "spin–orbit": 0.0}, "dissociation_energy_of_ZrCl3(StBu)⁻_into_these_in_ωB97M-V_eV": 3.03}, {"ion pair": "e⁻ + ZrCl3(StBu) → ZrCl2(StBu)⁺ + Cl⁻ + e⁻", "eV": {"ωB97M-V": 7.99, "PBE0-D3(BJ)": 7.97, "r²SCAN-D4": 7.99, "B2GP-PLYP-D3(BJ)": 8.05}, "agreement": "They agree on its sign, and span 0.08 eV (1% of ωB97M-V's).", "of_which_eV": {"zero-point": -0.04, "spin–orbit": 0.0}}]}, {"parts": [{"species": "ZrCl3", "name": "zirconium trichloride", "spins": {"ZrCl3": "doublet", "ZrCl3⁺": "singlet", "ZrCl3⁻": "singlet"}, "in_ωB97M-V_eV": {"adiabatic ionisation energy": 7.89, "adiabatic electron affinity": 1.42}}, {"species": "StBu", "name": "tert-butanethiyl radical", "spins": {"StBu": "doublet", "StBu⁺": "singlet", "StBu⁻": "singlet"}, "in_ωB97M-V_eV": {"adiabatic ionisation energy, to StBu⁺ (rearranged)": 6.3, "adiabatic electron affinity": 2.04}, "notes": ["StBu⁺ has 1 stretched or broken C–C bond (2.75 Å) and 1 new C–S contact at a bonding distance (1.79 Å).", "In the search's def2-SVP, the lowest form with the neutral's bonds is a triplet 2.2 eV higher, which may not be a minimum."]}], "thresholds": [{"bond dissociation energy at 0 K": "ZrCl3(StBu) → ZrCl3 + StBu", "eV": {"ωB97M-V": 3.59, "PBE0-D3(BJ)": 3.62, "r²SCAN-D4": 3.61, "B2GP-PLYP-D3(BJ)": 3.79}, "agreement": "They agree on its sign, and span 0.20 eV (6% of ωB97M-V's).", "of_which_eV": {"zero-point": -0.08, "spin–orbit": -0.01}}, {"dissociative ionisation": "e⁻ + ZrCl3(StBu) → ZrCl3⁺ + StBu + 2 e⁻", "eV": {"ωB97M-V": 11.47, "PBE0-D3(BJ)": 11.43, "r²SCAN-D4": 11.39, "B2GP-PLYP-D3(BJ)": 11.62}, "agreement": "They agree on its sign, and span 0.23 eV (2% of ωB97M-V's).", "of_which_eV": {"zero-point": -0.06, "spin–orbit": -0.01}, "dissociation_energy_of_ZrCl3(StBu)⁺_into_these_in_ωB97M-V_eV": 2.57}, {"dissociative ionisation": "e⁻ + ZrCl3(StBu) → ZrCl3 + StBu⁺ (rearranged) + 2 e⁻", "eV": {"ωB97M-V": 9.89, "PBE0-D3(BJ)": 9.92, "r²SCAN-D4": 9.86, "B2GP-PLYP-D3(BJ)": 10.14}, "agreement": "They agree on its sign, and span 0.28 eV (3% of ωB97M-V's).", "of_which_eV": {"zero-point": -0.11, "spin–orbit": 0.0}, "dissociation_energy_of_ZrCl3(StBu)⁺_into_these_in_ωB97M-V_eV": 0.99}, {"dissociative attachment": "e⁻ + ZrCl3(StBu) → ZrCl3⁻ + StBu", "eV": {"ωB97M-V": 2.17, "PBE0-D3(BJ)": 2.33, "r²SCAN-D4": 2.33, "B2GP-PLYP-D3(BJ)": 2.49}, "agreement": "They agree on its sign, and span 0.32 eV (15% of ωB97M-V's).", "of_which_eV": {"zero-point": -0.1, "spin–orbit": -0.01}, "dissociation_energy_of_ZrCl3(StBu)⁻_into_these_in_ωB97M-V_eV": 3.83}, {"dissociative attachment": "e⁻ + ZrCl3(StBu) → ZrCl3 + StBu⁻", "eV": {"ωB97M-V": 1.54, "PBE0-D3(BJ)": 1.7, "r²SCAN-D4": 1.66, "B2GP-PLYP-D3(BJ)": 1.82}, "agreement": "They agree on its sign, and span 0.28 eV (18% of ωB97M-V's).", "of_which_eV": {"zero-point": -0.1, "spin–orbit": 0.0}, "dissociation_energy_of_ZrCl3(StBu)⁻_into_these_in_ωB97M-V_eV": 3.2}, {"ion pair": "e⁻ + ZrCl3(StBu) → ZrCl3⁻ + StBu⁺ (rearranged) + e⁻", "eV": {"ωB97M-V": 8.47, "PBE0-D3(BJ)": 8.63, "r²SCAN-D4": 8.57, "B2GP-PLYP-D3(BJ)": 8.84}, "agreement": "They agree on its sign, and span 0.37 eV (4% of ωB97M-V's).", "of_which_eV": {"zero-point": -0.13, "spin–orbit": 0.0}}]}], "notes": ["In ωB97M-V the lowest dissociative ionisation here is e⁻ + ZrCl3(StBu) → ZrCl3 + StBu⁺ (rearranged) + 2 e⁻, at 9.89 eV. It's the lowest in the other methods too.", "Of the thresholds given, the lowest whose ion keeps its own bonds is e⁻ + ZrCl3(StBu) → ZrCl3⁺ + StBu + 2 e⁻, at 11.47 eV.", "In ωB97M-V the lowest dissociative attachment here is e⁻ + ZrCl3(StBu) → ZrCl2(StBu) + Cl⁻, at 1.37 eV. It's the lowest in the other methods too."]}, "structures": [{"species": "ZrCl3(StBu)", "spin": "singlet", "in_ωB97X-D3(BJ)": {"parts": [{"part": "Zr", "count": 1, "Hirshfeld_charge_e": 0.56}, {"part": "Cl", "count": 2, "distances_Å": {"Zr–Cl": 2.335}, "Hirshfeld_charge_e": -0.19}, {"part": "Cl", "count": 1, "distances_Å": {"Zr–Cl": 2.313}, "Hirshfeld_charge_e": -0.16}, {"part": "StBu", "count": 1, "distances_Å": {"Zr–S": 2.378}, "Hirshfeld_charge_e": -0.03}], "angles_degrees": {"Cl–Zr–Cl": [109, 110, 111], "Cl–Zr–S": [103, 111, 113]}, "zero_point_energy_eV": 3.5, "atoms_Å": "Zr 0.000 0.000 0.000; Cl 1.613 -0.712 1.530; Cl -2.064 -1.002 0.430; Cl -0.203 2.298 0.156; C -0.812 -2.487 -3.119; C 0.562 -2.154 -2.534; C 1.674 -2.493 -3.531; C 0.790 -2.905 -1.220; S 0.644 -0.321 -2.266; H -0.869 -3.565 -3.344; H -1.617 -2.238 -2.411; H -0.988 -1.929 -4.051; H 1.656 -3.572 -3.753; H 1.539 -1.942 -4.474; H 2.663 -2.238 -3.121; H 0.768 -3.992 -1.402; H -0.012 -2.710 -0.485; H 1.762 -2.653 -0.772"}}, {"species": "ZrCl3(StBu)⁺", "spin": "doublet", "⟨S²⟩_in_ωB97M-V": 0.75, "starts_relaxed": {"by the learned potential": 24, "by DFT": 2}, "in_ωB97X-D3(BJ)": {"parts": [{"part": "Zr", "count": 1, "Hirshfeld_charge_e": 0.67, "Hirshfeld_spin": 0.04}, {"part": "Cl", "count": 1, "distances_Å": {"Zr–Cl": 2.271}, "Hirshfeld_charge_e": -0.07, "Hirshfeld_spin": 0.0}, {"part": "Cl", "count": 2, "distances_Å": {"Zr–Cl": 2.288}, "Hirshfeld_charge_e": -0.09, "Hirshfeld_spin": 0.01}, {"part": "StBu", "count": 1, "distances_Å": {"Zr–S": 2.605}, "Hirshfeld_charge_e": 0.57, "Hirshfeld_spin": 0.94}], "angles_degrees": {"Cl–Zr–Cl": [111, 116], "Cl–Zr–S": [98, 109, 110]}, "zero_point_energy_eV": 3.473, "atoms_Å": "Zr 0.000 0.000 0.000; Cl 1.896 0.799 0.961; Cl -0.990 -1.592 1.311; Cl -1.345 1.709 -0.695; C -1.619 -1.459 -2.498; C -0.269 -2.102 -2.821; C 0.001 -2.146 -4.329; C -0.138 -3.504 -2.186; S 1.098 -1.173 -2.051; H -2.420 -2.047 -2.972; H -1.842 -1.474 -1.415; H -1.690 -0.432 -2.883; H -0.773 -2.769 -4.803; H -0.046 -1.143 -4.777; H 0.983 -2.589 -4.550; H -0.911 -4.139 -2.648; H -0.314 -3.492 -1.100; H 0.842 -3.960 -2.392"}}, {"species": "ZrCl3(StBu)⁻", "spin": "doublet", "⟨S²⟩_in_ωB97M-V": 0.75, "starts_relaxed": {"by the learned potential": 24, "by DFT": 2}, "in_ωB97X-D3(BJ)": {"parts": [{"part": "Zr", "count": 1, "Hirshfeld_charge_e": 0.34, "Hirshfeld_spin": 0.77}, {"part": "Cl", "count": 2, "distances_Å": {"Zr–Cl": 2.438}, "Hirshfeld_charge_e": -0.32, "Hirshfeld_spin": 0.04}, {"part": "Cl", "count": 1, "distances_Å": {"Zr–Cl": 2.429}, "Hirshfeld_charge_e": -0.34, "Hirshfeld_spin": 0.06}, {"part": "StBu", "count": 1, "distances_Å": {"Zr–S": 2.426}, "Hirshfeld_charge_e": -0.35, "Hirshfeld_spin": 0.11}], "angles_degrees": {"Cl–Zr–Cl": [104, 106, 122], "Cl–Zr–S": [105, 108, 112]}, "zero_point_energy_eV": 3.461, "atoms_Å": "Zr 0.000 0.000 0.000; Cl 1.906 -1.473 -0.375; Cl 0.972 2.223 0.116; Cl -1.419 -0.194 1.964; C -1.737 -2.733 -0.753; C -1.809 -2.055 -2.125; C -0.813 -2.710 -3.086; C -3.232 -2.158 -2.682; S -1.388 -0.262 -1.973; H -2.407 -2.244 -0.031; H -2.025 -3.798 -0.832; H -0.711 -2.713 -0.349; H 0.213 -2.624 -2.695; H -1.050 -3.782 -3.222; H -0.844 -2.218 -4.071; H -3.521 -3.217 -2.819; H -3.953 -1.684 -1.997; H -3.306 -1.649 -3.656"}}], "notes_on_the_results": {"doubts": ["The singlet of ZrCl2(StBu)⁻ lies too close to its triplet to be sure of its spin.", "The methods disagree on the spin of ZrCl3⁻: the triplet is lower in PBE0-D3(BJ), by up to 0.02 eV. The relaxed ZrCl3⁻ is taken as the singlet in every method.", "In the reference determinant of B2GP-PLYP-D3(BJ), ZrCl3⁻ is a mixture of spins (⟨S²⟩ is 0.62, against 0.00 for a pure singlet), which makes B2GP-PLYP-D3(BJ) less sure."]}, "run_times": ["ωB97X-D3(BJ) relaxations of a neutral species, with its vibrations, and its single points in four functionals and with spin–orbit coupling, and its ions at that structure, its Hartree–Fock orbitals and its dipole in small fields, in PySCF (18 atoms): 967 s on 16 vCPUs (Intel Xeon).", "search over the ions' shapes, conformers and spins, with the learned potential OrbMol-v2, 4 runs (4 to 18 atoms): 20 to 109 s each on 4 vCPUs (AMD EPYC).", "ωB97X-D3(BJ) relaxations of a cation, with its vibrations, and its single points in four functionals and with spin–orbit coupling, in PySCF (18 atoms): 1,370 s on 16 vCPUs (AMD EPYC).", "ωB97X-D3(BJ) relaxations of an anion, with its vibrations, and its single points in four functionals and with spin–orbit coupling, in PySCF (18 atoms): 1,427 s on 16 vCPUs (AMD EPYC).", "search over shapes, conformers and spins, with the learned potential OrbMol-v2 (17 atoms): 39 s on 4 vCPUs (AMD EPYC).", "ωB97X-D3(BJ) relaxations of a neutral species, with its vibrations, and its single points in four functionals and with spin–orbit coupling, and its ions at that structure, its Hartree–Fock orbitals and its dipole in small fields, in PySCF, 2 runs (17 atoms): 1,127 to 2,475 s each on 8 vCPUs (AMD EPYC).", "ωB97X-D3(BJ) relaxations of a cation, with its vibrations, and its single points in four functionals and with spin–orbit coupling, in PySCF (17 atoms): 1,260 s on 8 vCPUs (AMD EPYC).", "ωB97X-D3(BJ) relaxations of an anion, with its vibrations, and its single points in four functionals and with spin–orbit coupling, in PySCF (17 atoms): 3,201 s on 8 vCPUs (AMD EPYC).", "ωB97X-D3(BJ) relaxations of a neutral species, with its vibrations, and its single points in four functionals and with spin–orbit coupling, and its ions at that structure, its Hartree–Fock orbitals and its dipole in small fields, in PySCF, 3 runs (1 to 14 atoms): 20 to 1,002 s each on 4 vCPUs (AMD EPYC).", "ωB97X-D3(BJ) relaxations of a cation, with its vibrations, and its single points in four functionals and with spin–orbit coupling, in PySCF, 3 runs (1 to 14 atoms): 14 to 410 s each on 4 vCPUs (AMD EPYC).", "ωB97X-D3(BJ) relaxations of an anion, with its vibrations, and its single points in four functionals and with spin–orbit coupling, in PySCF, 3 runs (1 to 14 atoms): 13 to 1,141 s each on 4 vCPUs (AMD EPYC)."]}